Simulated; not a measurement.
{"formula": "BaFe2S4", "space_group": "I4/m", "property": "effective masses", "method": {"name": "r²SCAN without spin–orbit coupling or phonons, as the bare bands' conductivity masses, averaged over each edge's carriers at 300 K", "program": "The DFT code and BoltzTraP2 26.3.1", "known_error": "We have no test on magnets or on bands as narrow as its electrons', whose masses depend strongly on the functional, and whose real carriers often hop as small polarons."}, "notes": ["A carrier's mass is the harmonic mean over directions.", "The distance to the next band is the least at one k-point, among the states within 0.1 eV of the edge.", "The moments are held in their order, which a real crystal may have lost at 300 K. Another order, even of nearly the same energy, can halve or double a heavy mass.", "Coordinates of k are in the reciprocal axes of the conventional cell.", "The remaining notes are on the crystal's structure and ground state.", "A real form can lie above another if it is made at high pressure or temperature. DFT can also misrank two forms, as r²SCAN puts rutile above anatase, and hcp Co above bcc.", "r²SCAN can choose the wrong magnetic order, or give one to a crystal that really has none."], "caution": "Some of these results are doubtful; see the notes after them.", "structure": {"cell": {"a": 7.751, "c": 5.351}, "sites": [["Ba", "2a", 0, 0, 0], ["Fe", "4d", 0, 0.5, 0.25], ["S", "8h", 0.1946, 0.3802, 0]], "relaxed_in": "r²SCAN", "starting_structure": "a calculated one from the Materials Project"}, "values": {"electron_mass_mₑ": 3.0, "electron_masses_by_direction_mₑ": {"in the ab plane": 3.0, "along c": 3.0}, "electron_density_of_states_mass_mₑ": 6.9, "effective_density_of_conduction_states_at_300_K_per_cm3": 4.5e+20, "conduction_bottom_at": "zone-boundary point k = (1, 0, 0)", "distance_to_the_next_conduction_band_of_its_spin_eV": 0.06, "hole_mass_mₑ": 1.8, "hole_masses_by_direction_mₑ": {"in the ab plane": 5.4, "along c": 0.77}, "hole_density_of_states_mass_mₑ": 6.8, "effective_density_of_valence_states_at_300_K_per_cm3": 4.4e+20, "valence_top_at": "near k = (0.32, 0.45, 0.51)", "distance_to_the_next_valence_band_of_its_spin_eV": 0.2}, "ground_state": {"method": "r²SCAN", "program": "dft", "energy_above_hull_meV_per_atom": 9, "magnetic_order": "antiferromagnetic"}, "notes_on_the_results": {"notes": ["The gap of these bands, 1.25 eV, is well under HSE06's, 2.36, but HSE06 can overstate the gaps of such compounds, so either may be the nearer.", "The remaining notes are on the crystal's structure and ground state.", "The crystal lies 9 meV per atom above another structure of this formula, one from the Materials Project in space group I422.", "Without a U, the gap in r²SCAN of a compound with moments on an open d shell can be several times too narrow."]}, "run_times": {"this_property": ["r²SCAN single point with band energies, 5 runs (7 atoms, 256 k-points, spin-polarised): from 12 s (bands at 50 k-points) to 45 s (bands at 320 k-points) on 16 vCPUs, summing to 2.3 min.", "r²SCAN single point with band energies (7 atoms, 256 k-points, bands at 1 k-point, spin-polarised): 41 s on 4 vCPUs (Intel Xeon).", "BoltzTraP2, band interpolation and Boltzmann transport (7 atoms, 10 bands, 569 irreducible k-points): 7 s on 4 vCPUs (AMD EPYC).", "Together these used 39 vCPU-minutes."]}}